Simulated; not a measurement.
{"formula": "BaRu(BO3)2", "space_group": "R-3c", "property": "Bader charges", "method": {"name": "r²SCAN, with Bader's analysis of the density", "program": "our DFT code", "known_error": "In our tests on over 100 crystals, our DFT code's and VASP's mean charges of an element differed by 0.01 e in the median, and by about 0.3 e at most, in perchlorates, where our DFT code's match a calculation with all the electrons."}, "notes": ["A Bader charge is not an oxidation state: in a salt it's usually smaller, and in an alloy it also counts how the atoms share the space.", "Our own script averages the atoms' charges, and gives any maximum of the density on a bond between two like atoms of a non-metal or metalloid to those atoms.", "The remaining notes are on the crystal's structure and ground state.", "r²SCAN can choose the wrong magnetic order, or give one to a crystal that really has none."], "caution": "The crystal's structure or ground state is in some doubt; see the notes after the results.", "values": {"mean_charges_e": {"Ba": 1.68, "Ru": 2.0, "B": 2.41, "O": -1.42}, "mean_basin_volumes_Å3": {"Ba": 24.1, "Ru": 10.7, "B": 1.7, "O": 14.2}}, "structure": {"cell": {"a": 5.008, "c": 34.164}, "sites": [["Ba", "6a", 0, 0, 0.25], ["Ru", "6b", 0, 0, 0], ["B", "12c", 0, 0, 0.1356], ["O", "36f", 0.0298, 0.4388, 0.2996]], "relaxed_in": "r²SCAN", "starting_structure": "a calculated one from the Open Quantum Materials Database"}, "ground_state": {"method": "r²SCAN", "program": "our DFT code", "energy_above_hull_meV_per_atom": 69, "magnetic_order": "antiferromagnetic"}, "notes_on_the_results": {"notes": ["The remaining notes are on the crystal's structure and ground state.", "Without a U, the gap in r²SCAN of a compound with moments on an open d shell can be several times too narrow.", "The ground state leaves out spin–orbit coupling, which is strong on Ru, and can change or remove the moments, and with them the order and any gap."]}, "run_times": {"this_property": ["Our DFT code, r²SCAN single point with Bader charges (20 atoms, 200 k-points, spin-polarised): 31 s on 16 vCPUs (Intel Xeon)."]}}